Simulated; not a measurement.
{"formula": "NpS4Cl4", "space_group": "C2/m", "property": "relaxed structure and formation energy", "method": {"name": "r²SCAN+rVV10", "program": "dft", "known_error": "On compounds of Pa to Cm in our tests, with or without rVV10, it missed over 50 measured formation enthalpies by 0.07 to 0.08 eV per atom and 147 volumes by 2.2% on average."}, "notes": ["A learned potential took the relaxation's first steps, and DFT finished it. No distortion of lower symmetry was looked for, except any that an order of spins or orbitals brings, so the crystal may be unstable against one.", "The values with spin–orbit coupling rest on a further run, with no atom moved and the spins started along c. All the others leave it out. With Pa to Cm we haven't tested the coupling's effect on the formation energy against measurement, and it can differ much between functionals and between programs.", "The hull is built from a list of measured and predicted phases of these elements, in the same method. Most of those were relaxed by a learned potential and then loosely by DFT, which in a few left the potential's cell as it was.", "In our tests the cohesive energies of Th to Cm missed by up to 1 eV per atom.", "A label such as S1 counts that element's sites, in the structure's order.", "Our list of phases has no other structure of this formula, so none was compared.", "A partly filled 5f shell has several states in r²SCAN, and a calculation can end in one that is up to 0.1 eV per atom above the lowest, with another gap and another ranking of the magnetic orders.", "The moments on neptunium are the spins alone, without the orbital moment, which opposes the spin and is usually as large or larger. The real moments on neptunium, and their order, may be quite different, or they may vanish.", "Neptunium has no stable isotope, so this crystal is radioactive.", "Its two gaps alone don't show whether spin–orbit coupling has inverted the bands.", "r²SCAN+rVV10 can give a metal moments that are too large, or that the real one lacks, and can choose the wrong order."], "caution": "Some of these results are doubtful; see the notes after them.", "values": {"formation_energy_eV_per_atom": -1.153, "energy_above_hull_meV_per_atom": 62, "cohesive_energy_eV_per_atom": 3.65, "band_gap_eV": 0.0, "states_at_fermi_level_per_eV_per_atom": 0.19, "unenhanced_sommerfeld_coefficient_mJ_per_K2_per_mol_of_atoms": 0.45, "density_g_per_cm3": 3.42, "volume_Å3_per_atom": 27.38, "magnetic_order": "ferromagnetic", "kind_of_order_is_decided_in_this_method": false, "net_moment_μB_per_formula_unit": 3.01, "formation_energy_with_spin_orbit_eV_per_atom": -1.148, "band_gap_with_spin_orbit_eV": 0.06, "dimensions_of_bonding": 1, "is_polar": false, "nearest_neighbours_Å": {"S–S": 1.88, "Np–Cl": 2.49}, "neighbours": {"Np": "6 Cl (2 at 2.49 and 4 at 2.70 Å) [NpCl₆ octahedron, angles 84 to 96°]", "S1": "1 S at 1.88 Å", "S2": "1 S at 1.88 Å", "Cl1": "1 Np at 2.49 Å", "Cl2": "2 Np at 2.70 Å (96° apart)"}, "lowest_mixture_of_other_formulas": [{"formula": "NpCl4", "space_group": "I4_1/a", "share_of_atoms": 0.556, "formation_energy_eV_per_atom": -2.186, "structure_is_by_analogy": true}, {"formula": "S", "share_of_atoms": 0.444}], "energy_above_that_mixture_meV_per_atom": 62}, "structure": {"cell": {"a": 12.278, "b": 4.019, "c": 10.153, "beta": 100.38}, "sites": [["Np", "2a", 0, 0, 0], ["S", "4i", 0.2442, 0, 0.3689], ["S", "4i", 0.3604, 0, 0.518], ["Cl", "4i", 0.0437, 0, 0.7698], ["Cl", "4i", 0.3543, 0, 0.9313]], "relaxed_in": "r²SCAN+rVV10", "before_relaxation": {"source": "a calculated one from the Alexandria database", "space_group": "P-1", "cell": {"a": 4.047, "b": 8.578, "c": 9.504, "alpha": 90.27, "beta": 91.96, "gamma": 102.89}, "sites": [["Np", "1a", 0, 0, 0], ["S", "2i", 0.2226, 0.4651, 0.3632], ["S", "2i", 0.3215, 0.6559, 0.4719], ["Cl", "2i", 0.033, 0.0269, 0.2617], ["Cl", "2i", 0.4004, 0.7871, 0.0138]]}}, "notes_on_the_results": {"notes": ["The states at the Fermi level are averaged over about 0.1 eV. Its bands overlap so little that this average may be what gives it most of them, so they and the Sommerfeld coefficient are only rough.", "Another state ties with parallel spins, which are shown by convention.", "The crystal's relaxation moved far from the starting structure.", "The crystal's relaxation began in space group P-1 with 9 atoms in the primitive cell, and ended within 0.03 Å of the higher symmetry of space group C2/m.", "Through its 6 Cl, Np shares edges with 2 Np. That count leaves out S.", "The strongest bonds, judged by their lengths, form chains and separate S₂ groups, and the shortest contact between those is S–S at 2.75 Å. That joins two of one kind of part, and not parts of different kinds.", "The formation energy is relative to α-Np, orthorhombic S₈ and Cl₂ molecules.", "The NpCl₄ in the mixture lies 5 meV per atom below a measured form, which is in space group I4_1/amd (COD 4031207).", "The magnetic order is undecided, since the lowest states are too close to rank with confidence.", "Any gap is under 0.05 eV, as the valence and conduction bands touch or nearly do. They are at most 0.04 eV apart. r²SCAN puts the filled 5f levels of neptunium too high and the empty ones too low, which can close a gap, and then makes its magnetic order unreliable. Such salts are usually insulators, so the real crystal may well have a gap."]}, "run_times": {"relaxation_and_ground_state": ["The learned potential PET-OMat, first guess at the structure, which DFT may not use (9 atoms): 7 s on 4 vCPUs (Intel Xeon).", "r²SCAN+rVV10 single point, 21 runs: from 22 s (9 atoms, 192 k-points, light settings) to 13 min (36 atoms, 60 k-points, spin-polarised, light settings) on 16 vCPUs (Intel Xeon), summing to 58 min.", "r²SCAN+rVV10 relaxation, unconverged (9 atoms, 72 k-points, spin-polarised, 30 steps): 17 min on 16 vCPUs (Intel Xeon).", "r²SCAN+rVV10 relaxation, 5 runs (spin-polarised): from 2.6 min (9 atoms, 84 k-points, 7 steps) to 14 min (18 atoms, 80 k-points, 14 steps) on 16 vCPUs (Intel Xeon), summing to 31 min.", "r²SCAN+rVV10 relaxation (18 atoms, 192 k-points, spin-polarised, 2 steps): 16 min on 32 vCPUs (Intel Xeon).", "r²SCAN+rVV10 relaxation, with its SCF unconverged (18 atoms, 192 k-points, spin-polarised): 6.5 min on 16 vCPUs (Intel Xeon).", "r²SCAN+rVV10 single point with band energies, 3 runs (9 atoms, 384 k-points, spin-polarised): from 6.5 min (bands at 467 k-points) to 8.2 min (bands at 60 k-points) on 16 vCPUs (Intel Xeon), summing to 22 min.", "r²SCAN+rVV10 single point with density of states (9 atoms, 84 k-points, 672-point k-mesh for the density of states, spin-polarised): 1.9 min on 16 vCPUs (AMD EPYC).", "r²SCAN+rVV10+SOC single point with density of states (9 atoms, 84 k-points, 672-point k-mesh for the density of states): 6.8 min on 16 vCPUs (Intel Xeon).", "r²SCAN+rVV10+SOC single point with band energies, 2 runs (9 atoms, 84 k-points): 3.2 min (bands at 17 k-points) and 11 min (with a search for the band edges over many further k-points) on 16 vCPUs (Intel Xeon).", "Together these used 51 vCPU-hours."]}}